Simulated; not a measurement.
{"material": "HfO2 with Gd on 6.25% of the cation sites, Ti on 3.12% of the cation sites and compensating vacancies on 1.56% of the O sites, stress-free", "series": ["Fluorite oxides with 2 Gd on cation sites, 1 Ti on cation sites and 1 anion vacancy, in a cell of 32 formula units, stress-free: the host changes", "HfO2 with 2 X on cation sites, 1 Ti on cation sites and 1 anion vacancy, in a cell of 32 formula units, stress-free: the element X changes", "HfO2 with 2 Gd on cation sites, 1 X on cation sites and 1 anion vacancy, in a cell of 32 formula units, stress-free: the element X changes", "HfO2 with 2n Gd on cation sites, n Ti on cation sites and n anion vacancies, in a cell of 32 formula units, stress-free: the number n changes"], "method": "Plane-wave PAW DFT in our DFT code, with static nuclei, in a neutral periodic cell of 32 formula units, Hf29Gd2TiO63. Structures were searched with the learned potential PET-MAD, which also proposed the steps, and relaxed on r²SCAN+rVV10's forces at the k-point (¼, ¼, ¼). Values in r²SCAN, PBEsol and LDA are each relaxed again in that functional, on its own lattice, and HSE06's are single points on the r²SCAN+rVV10 structures. Energies, gaps and charges are taken on four k-points that include Γ, after a search for lower electronic states, which also tries spin in the main method, and in the others if the gap is narrow. A gap is between the last filled and the first empty level there, a defect's included. The smooth cutoff is centred at 570 eV, or 510 eV in HSE06. The cell's edges are free and its angles held, but for the monoclinic phase's own. The polar phase's long axis is a, its polar and spacer layers alternate along b, and its polar axis is c. Space groups are those of the pure oxides. Each phase was tested for a plateau by relaxing its atoms further, towards 0.001 eV/Å, and then its cell if they moved, and any fall of over 0.5 meV per formula unit was kept. The cations are in one fixed quasi-random arrangement. The 4f shell of Gd is held in the core. Coordinations are Hoppe's effective ones, with their weighted bond lengths. PET-MAD tried each compensating vacancy or guest anion on each site in turn, separately in each stress-free phase. The search for the tetragonal phase leans against forms in which Hf and Zr lose their eighth bond, and of two searches for a sevenfold phase, one that keeps it whole is preferred to one that half collapses. Two cells' levels are lined up by the mean electrostatic potential at their O atoms. There is no vibrational, surface or interface energy.", "known_errors": ["The checks against measurements give mean differences, for r²SCAN+rVV10 unless another method is named. Our marks were set beforehand. A value's is in brackets, and changes between compositions or stresses have to be within 50% of their size, with 80% going the right way.", "The polar phase's lattice constants, against measured ones of HfO2 with Ce, Y or Zr and of ZrO2: 0.6% off on 16 values (mark 1%). This met our marks.", "The HSE06 gap, against a film of Hf0.5Zr0.5O2: 6% too high on 1 value (mark 10%). This met our marks.", "The tetragonal phase's energy over the monoclinic's at 0 K, against the heats of that change in hot HfO2 and ZrO2: 28% too high on 2 values (mark 30%); the change is 98% off. This missed our marks.", "Whether the dopants with which one lab found a high remanent polarisation (Y, La, Sr, Ba, Nd, Sm and Er) favour polar over monoclinic HfO2, at 6.25%, more than those with a low one (Al, Ga, In, Mg, Co and Ni): 42 of 42 pairs go the right way. This met our marks. The order within either group wasn't tested.", "Which way HfO2's phases move with more Y, Sr, Ba, Mg or Ce, against experiment: 5 of 6 go the right way. This met our marks. The wrong one is Mg's.", "Other dopants weren't checked, nor the effects of vacancies or strain.", "VASP's r²SCAN+rVV10 differs by 6% on 23 energies (of 36 meV per formula unit on average).", "In undoped crystals, on 33 energies (of 47 meV per formula unit on average), the differences from the RPA are 6% for r²SCAN+rVV10, 33% for r²SCAN, 13% for PBEsol, 35% for LDA and 50% for HSE06.", "A doped cell's stress-free phases are searched twice, the second time harder. So a lower form may remain.", "Another quasi-random arrangement of the dopants changed 84 energies between phases by 24% on average, and 28 meV per formula unit at most."], "doubts": ["Some of these results are doubtful; see the notes after them."], "energy_over_the_polar_phase_meV_per_formula_unit": {"monoclinic (P2₁/c)": {"r²SCAN+rVV10": -37.6, "r²SCAN": -54.0, "PBEsol": -53.2, "LDA": -41.7, "HSE06": -62.5, "methods_agree_on_the_sign": "yes"}, "antipolar orthorhombic (Pbca)": {"r²SCAN+rVV10": -17.9, "r²SCAN": -13.6, "PBEsol": -12.5, "LDA": -13.4, "HSE06": -9.9, "methods_agree_on_the_sign": "yes"}, "tetragonal (P4₂/nmc)": {"r²SCAN+rVV10": 21.8, "r²SCAN": 25.3, "PBEsol": 20.2, "LDA": 10.7, "HSE06": 20.6, "methods_agree_on_the_sign": "yes"}, "non-polar orthorhombic (Pbcn)": {"r²SCAN+rVV10": 81.4, "r²SCAN": 41.3, "PBEsol": 77.5, "HSE06": 22.2, "methods_agree_on_the_sign": "yes among these, but there is no value in LDA"}}, "lowest_of_these": {"r²SCAN+rVV10": "monoclinic", "r²SCAN": "monoclinic", "PBEsol": "monoclinic", "LDA": "monoclinic", "HSE06": "monoclinic"}, "r²SCAN+rVV10_over_the_polar_phase_in_two_other_quasi_random_arrangements_searched_once_meV_per_formula_unit": [{"monoclinic": -30.5, "antipolar": -15.5, "tetragonal": 14.9, "Pbcn": 73.1}, {"monoclinic": -35.6, "antipolar": -15.6, "tetragonal": 25.7, "Pbcn": 61.7}], "changes": {"from": "HfO2, stress-free", "the monoclinic (P2₁/c) phase's energy over the polar phase's, in meV per formula unit": {"r²SCAN+rVV10": 6.6, "r²SCAN": 7.7, "PBEsol": 7.6, "LDA": 7.9, "HSE06": 6.8, "methods_agree_on_the_sign": "yes"}, "the antipolar orthorhombic (Pbca) phase's energy over the polar phase's, in meV per formula unit": {"r²SCAN+rVV10": 1.9, "r²SCAN": 2.4, "PBEsol": 4.2, "LDA": 5.2, "HSE06": 3.5, "methods_agree_on_the_sign": "too close to tell"}, "the tetragonal (P4₂/nmc) phase's energy over the polar phase's, in meV per formula unit": {"r²SCAN+rVV10": -59.5, "r²SCAN": -57.4, "PBEsol": -55.1, "LDA": -57.6, "HSE06": -56.6, "methods_agree_on_the_sign": "yes"}, "the non-polar orthorhombic (Pbcn) phase's energy over the polar phase's, in meV per formula unit": {"r²SCAN+rVV10": 15.5, "r²SCAN": 20.9, "PBEsol": 14.9, "HSE06": 26.3, "methods_agree_on_the_sign": "yes among these, but there is no value in LDA"}, "the polar phase's gap, in eV": {"r²SCAN+rVV10": -1.93, "r²SCAN": -1.94, "PBEsol": -1.7, "LDA": -1.66, "HSE06": -1.81, "methods_agree_on_the_sign": "yes"}, "the polar phase's last filled and first empty levels, in eV": {"HSE06": [0.04, -1.77]}}, "phases": {"polar orthorhombic (Pca2₁)": {"search": "PET-MAD relaxed 91 starts, of which 91 kept this phase, and r²SCAN+rVV10 refined 18.", "r²SCAN+rVV10": {"a_b_c_A": [5.236, 5.046, 5.074], "volume_per_cation_site_A3": 33.52, "by_element": {"Gd": {"coordination": 6.8, "bond_A": 2.299, "bader_charge_e": 2.21}, "Hf": {"coordination": 6.7, "bond_A": 2.129, "bader_charge_e": 2.73}, "Ti": {"coordination": 5.6, "bond_A": 1.987, "bader_charge_e": 2.32}, "O": {"coordination": 3.4, "bond_A": 2.129, "bader_charge_e": -1.36}}, "mean_anion_shifts_from_fluorite_A": {"tetragonal_along_a": 0.33, "polar_along_c": 0.264, "antipolar_along_c": 0.261}, "rms_shift_from_the_pure_phase_A": 0.12}, "r²SCAN": {"a_b_c_A": [5.252, 5.059, 5.089]}, "PBEsol": {"a_b_c_A": [5.232, 5.045, 5.071]}, "LDA": {"a_b_c_A": [5.184, 5.004, 5.028]}, "gap_eV": {"r²SCAN+rVV10": 3.05, "r²SCAN": 3.04, "PBEsol": 2.68, "LDA": 2.71, "HSE06": 4.33}, "lowest_sites_found": [{"what": "anion vacancy", "bonded_sites": ["Hf", "Hf", "Ti"], "nearest_dopant_A": 2.0}]}, "monoclinic (P2₁/c)": {"search": "PET-MAD relaxed 91 starts, of which 91 kept this phase, and r²SCAN+rVV10 refined 18.", "r²SCAN+rVV10": {"a_b_c_A": [5.272, 5.123, 5.193], "angles_deg": [90.0, 90.0, 99.2], "volume_per_cation_site_A3": 34.62, "by_element": {"Gd": {"coordination": 6.7, "bond_A": 2.283, "bader_charge_e": 2.2}, "Hf": {"coordination": 6.6, "bond_A": 2.124, "bader_charge_e": 2.72}, "Ti": {"coordination": 5.3, "bond_A": 1.968, "bader_charge_e": 2.31}, "O": {"coordination": 3.4, "bond_A": 2.125, "bader_charge_e": -1.36}}}, "r²SCAN": {"a_b_c_A": [5.304, 5.145, 5.195], "angles_deg": [90.0, 90.0, 99.3]}, "PBEsol": {"a_b_c_A": [5.281, 5.128, 5.187], "angles_deg": [90.0, 90.0, 99.5]}, "LDA": {"a_b_c_A": [5.225, 5.08, 5.15], "angles_deg": [90.0, 90.0, 99.4]}, "gap_eV": {"r²SCAN+rVV10": 3.06, "r²SCAN": 3.04, "PBEsol": 2.68, "LDA": 2.69, "HSE06": 4.31}, "last_filled_and_first_empty_levels'_shifts_from_the_polar_phase_eV": {"HSE06": [0.02, 0.0]}, "lowest_sites_found": [{"what": "anion vacancy", "bonded_sites": ["Hf", "Hf", "Ti"], "nearest_dopant_A": 2.1}]}, "antipolar orthorhombic (Pbca)": {"search": "PET-MAD relaxed 91 starts, of which 91 kept this phase, and r²SCAN+rVV10 refined 18.", "r²SCAN+rVV10": {"a_b_c_A": [5.234, 5.025, 5.056], "volume_per_cation_site_A3": 33.24, "by_element": {"Gd": {"coordination": 6.8, "bond_A": 2.295, "bader_charge_e": 2.21}, "Hf": {"coordination": 6.7, "bond_A": 2.129, "bader_charge_e": 2.73}, "Ti": {"coordination": 5.6, "bond_A": 1.965, "bader_charge_e": 2.35}, "O": {"coordination": 3.4, "bond_A": 2.126, "bader_charge_e": -1.36}}}, "r²SCAN": {"a_b_c_A": [5.244, 5.041, 5.072]}, "PBEsol": {"a_b_c_A": [5.231, 5.024, 5.054]}, "LDA": {"a_b_c_A": [5.189, 4.981, 5.008]}, "gap_eV": {"r²SCAN+rVV10": 3.62, "r²SCAN": 3.62, "PBEsol": 3.23, "LDA": 3.23, "HSE06": 4.89}, "last_filled_and_first_empty_levels'_shifts_from_the_polar_phase_eV": {"HSE06": [-0.14, 0.42]}, "lowest_sites_found": [{"what": "anion vacancy", "bonded_sites": ["Hf", "Hf", "Hf", "Ti"], "nearest_dopant_A": 2.2}]}, "tetragonal (P4₂/nmc)": {"search": "PET-MAD relaxed 91 starts, of which 91 kept this phase, and r²SCAN+rVV10 refined 18.", "r²SCAN+rVV10": {"a_b_c_A": [5.08, 5.148, 5.079], "volume_per_cation_site_A3": 33.2, "by_element": {"Gd": {"coordination": 7.8, "bond_A": 2.345, "bader_charge_e": 2.22}, "Hf": {"coordination": 6.7, "bond_A": 2.137, "bader_charge_e": 2.73}, "Ti": {"coordination": 4.4, "bond_A": 1.886, "bader_charge_e": 2.32}, "O": {"coordination": 3.3, "bond_A": 2.136, "bader_charge_e": -1.37}}, "rms_shift_from_the_pure_phase_A": 0.2, "share_of_Hf_and_Zr_with_eight_bonds_of_those_that_vacancies_allow": 0.83}, "r²SCAN": {"a_b_c_A": [5.089, 5.187, 5.093]}, "PBEsol": {"a_b_c_A": [5.076, 5.14, 5.077]}, "LDA": {"a_b_c_A": [5.034, 5.082, 5.034]}, "gap_eV": {"r²SCAN+rVV10": 4.08, "r²SCAN": 4.08, "PBEsol": 3.65, "LDA": 3.61, "HSE06": 5.38}, "last_filled_and_first_empty_levels'_shifts_from_the_polar_phase_eV": {"HSE06": [-0.11, 0.93]}, "lowest_sites_found": [{"what": "anion vacancy", "bonded_sites": ["Hf", "Hf", "Hf", "Hf"], "nearest_dopant_A": 4.0}]}, "non-polar orthorhombic (Pbcn)": {"search": "PET-MAD relaxed 91 starts, of which 91 kept this phase, and r²SCAN+rVV10 refined 18.", "r²SCAN+rVV10": {"a_b_c_A": [5.645, 4.966, 5.193], "volume_per_cation_site_A3": 36.39, "by_element": {"Gd": {"coordination": 5.9, "bond_A": 2.281, "bader_charge_e": 2.22}, "Hf": {"coordination": 5.7, "bond_A": 2.076, "bader_charge_e": 2.73}, "Ti": {"coordination": 5.4, "bond_A": 1.961, "bader_charge_e": 2.38}, "O": {"coordination": 2.8, "bond_A": 2.077, "bader_charge_e": -1.36}}}, "r²SCAN": {"a_b_c_A": [5.71, 4.952, 5.226]}, "PBEsol": {"a_b_c_A": [5.663, 4.96, 5.195]}, "gap_eV": {"r²SCAN+rVV10": 3.62, "r²SCAN": 3.61, "PBEsol": 3.24, "HSE06": 4.94}, "last_filled_and_first_empty_levels'_shifts_from_the_polar_phase_eV": {"HSE06": [-0.28, 0.33]}, "lowest_sites_found": [{"what": "anion vacancy", "bonded_sites": ["Hf", "Hf", "Hf"], "nearest_dopant_A": 4.6}]}}, "r²SCAN+rVV10_structure_of_the_polar_phase": {"cell_A": [[10.471, 0.0, 0.0], [0.0, 10.092, 0.0], [0.0, 0.0, 10.149]], "fractional_positions": {"Gd": "0.0115 0.0039 0.0004; 0.5045 0.5005 0.4997", "Hf": "0.0171 0.0092 0.4980; 0.9888 0.2470 0.2495; 0.9842 0.2423 0.7476; 0.0203 0.5084 0.0010; 0.0144 0.5081 0.5019; 0.9783 0.7457 0.2502; 0.9819 0.7397 0.7484; 0.2362 0.0111 0.2513; 0.2329 0.0085 0.7443; 0.2606 0.2328 0.9831; 0.2662 0.2428 0.4932; 0.2353 0.5105 0.7482; 0.2685 0.7410 0.9994; 0.2656 0.7485 0.5066; 0.5193 0.0060 0.0026; 0.5172 0.0036 0.5028; 0.5022 0.2310 0.2540; 0.4865 0.2383 0.7518; 0.5142 0.5066 0.9988; 0.4820 0.7400 0.2499; 0.4866 0.7416 0.7515; 0.7399 0.0072 0.2520; 0.7348 0.0086 0.7508; 0.7695 0.2451 0.0020; 0.7705 0.2404 0.5010; 0.7310 0.5104 0.2490; 0.7334 0.5081 0.7497; 0.7663 0.7352 0.9953; 0.7633 0.7391 0.5007", "Ti": "0.2167 0.5390 0.2653", "O": "0.1438 0.1550 0.1280; 0.1212 0.1489 0.3736; 0.1323 0.1461 0.6203; 0.1244 0.1496 0.8653; 0.0953 0.4129 0.1818; 0.1815 0.4206 0.4248; 0.0702 0.4099 0.6780; 0.1865 0.4089 0.9275; 0.1309 0.6529 0.1313; 0.1123 0.6495 0.3751; 0.1316 0.6454 0.6247; 0.1180 0.6413 0.8764; 0.0706 0.9126 0.2003; 0.1881 0.9166 0.4351; 0.0671 0.9086 0.6776; 0.1923 0.9029 0.9197; 0.3857 0.1322 0.1236; 0.3740 0.0970 0.3745; 0.3838 0.1120 0.6211; 0.3685 0.0987 0.8723; 0.4072 0.3406 0.3855; 0.3253 0.3494 0.6633; 0.4275 0.3389 0.9300; 0.3732 0.5926 0.1315; 0.3500 0.6189 0.3702; 0.3758 0.6158 0.6328; 0.3687 0.6053 0.8774; 0.3215 0.8471 0.1736; 0.4375 0.8360 0.4320; 0.3235 0.8476 0.6778; 0.4399 0.8355 0.9349; 0.6424 0.1398 0.1259; 0.6216 0.1391 0.3789; 0.6356 0.1451 0.6264; 0.6142 0.1439 0.8787; 0.5635 0.4028 0.1726; 0.6838 0.3959 0.4150; 0.5725 0.4038 0.6925; 0.6839 0.4107 0.9331; 0.6274 0.6433 0.1232; 0.6197 0.6488 0.3701; 0.6347 0.6477 0.6295; 0.6187 0.6431 0.8753; 0.5660 0.9132 0.1852; 0.6867 0.9106 0.4328; 0.5665 0.9123 0.6831; 0.6847 0.9103 0.9318; 0.8820 0.1168 0.1342; 0.8718 0.1068 0.3767; 0.8856 0.1037 0.6254; 0.8599 0.1159 0.8703; 0.8290 0.3521 0.1762; 0.9374 0.3398 0.4294; 0.8216 0.3430 0.6750; 0.9404 0.3389 0.9321; 0.8830 0.6069 0.1237; 0.8654 0.6036 0.3742; 0.8819 0.6055 0.6241; 0.8689 0.5947 0.8740; 0.8187 0.8437 0.1721; 0.9324 0.8391 0.4308; 0.8164 0.8404 0.6799; 0.9281 0.8242 0.9226"}}, "notes_on_the_results": {"doubts": ["In LDA, the Pbcn phase relaxed to a structure nearer to the tetragonal phase. It ended 0.17 Å rms from the pure tetragonal phase, with 0 atoms over 0.7 Å from its sites, and 14% of the way to the polar phase."]}, "run_times": ["one phase's search with PET-MAD, and its r²SCAN+rVV10 relaxations in our DFT code, 20 runs (95 atoms): 672 to 4,946 s each on 8 vCPUs (AMD EPYC, Intel Xeon).", "tighter r²SCAN+rVV10 relaxations of the phases in our DFT code, 15 runs (95 atoms): 72 to 394 s each on 8 vCPUs (AMD EPYC, Intel Xeon).", "r²SCAN+rVV10 single points in our DFT code, with a search for lower electronic states and Bader charges (95 atoms): 2,026 s on 8 vCPUs (Intel Xeon).", "the phases, bands and saddle relaxed again in r²SCAN, in our DFT code, with steps from PET-MAD (95 atoms): 2,282 s on 8 vCPUs (Intel Xeon).", "tighter r²SCAN relaxations of the phases in our DFT code (95 atoms): 287 s on 8 vCPUs (AMD EPYC).", "r²SCAN single points in our DFT code, with a search for lower electronic states (95 atoms): 2,212 s on 8 vCPUs (Intel Xeon).", "the phases, bands and saddle relaxed again in PBEsol, in our DFT code, with steps from PET-MAD (95 atoms): 1,506 s on 8 vCPUs (Intel Xeon).", "tighter PBEsol relaxations of the phases in our DFT code (95 atoms): 621 s on 8 vCPUs (Intel Xeon).", "PBEsol single points in our DFT code, with a search for lower electronic states (95 atoms): 955 s on 8 vCPUs (Intel Xeon).", "the phases, bands and saddle relaxed again in LDA, in our DFT code, with steps from PET-MAD (95 atoms): 2,180 s on 8 vCPUs (Intel Xeon).", "tighter LDA relaxations of the phases in our DFT code (95 atoms): 183 s on 8 vCPUs (Intel Xeon).", "LDA single points in our DFT code, with a search for lower electronic states (95 atoms): 769 s on 8 vCPUs (Intel Xeon).", "HSE06 single points in our DFT code, with a search for lower electronic states (95 atoms): 3,691 s on 16 vCPUs (AMD EPYC).", "r²SCAN+rVV10 single points in our DFT code, with a search for lower electronic states, 3 runs (95 atoms): 219 to 416 s each on 8 vCPUs (AMD EPYC, Intel Xeon).", "HSE06 single points in our DFT code, with a search for lower electronic states, 2 runs (95 atoms): 50 to 88 s each on one H100."]}